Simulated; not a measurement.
{"step": "Si3H8* → SiH3SiH2SiH2* + H*", "covered_by": "CH2CHCH2*, 4 in the cell, or 2.5 a nm²", "face": "IrSi(011)", "about": "Part of a network of reactions for the thermal atomic layer deposition of IrSi on itself. The slab was cut from the crystal at rev-vdW-DF2's lattice (a = 5.556, b = 3.295, c = 6.265 Å), and is 7.4 Å thick, with its lowest 50% of atoms held and Si outermost. In rev-vdW-DF2 it had the lowest surface energy, by only 1 to 3%, of 38 endings of 9 low-index faces that aren't polar, each in its smallest cell, at chemical potentials midway between those of the film's equilibria with its two neighbouring solids. In rev-vdW-DF2's tests of this slab with Cl, CO and an adatom, a finer k-mesh than the energies' moved an energy of adsorption by up to 0.03 eV (1.6%), and more held layers by 0.07 eV (4.1%), where the percentages are of those energies' mean size.", "method": "Plane-wave PAW DFT in our DFT code. rev-vdW-DF2 made the structures and vibrations, from starts that learned potentials proposed, and r²SCAN+rVV10, optB88-vdW and RPBE are single points on those structures. optB88-vdW is close kin to rev-vdW-DF2, so their agreement shows little. RPBE has no dispersion, so it binds large fragments too weakly, to the slab and to each other. A star marks what is adsorbed. Energies are electronic, with no zero-point energy unless they say so. PET-MAD ran with D3 dispersion. The slab is Ir48Si48, with its lowest 48 atoms held, in a cell of 1.57 nm² by 27.5 Å, with a dipole correction. Its k-mesh is 2×2 shifted for structures and 2×2 shifted for energies, which are extrapolated from a Gaussian smearing of 0.2 eV. Each energy had a search for lower electronic states. rev-vdW-DF2's also tested for a magnet, and the other methods have spin only where it found one. In a bond or a structure the slab's atoms are marked (s) and the layer's (l), and z is from the slab's highest atom under the layer alone. Atoms count as bonded within 1.22 times the sum of their covalent radii plus 0.1 Å, and hollows of different stacking aren't told apart. Wavenumbers are with the slab held still, so by the reduced mass the stretch of a bond to one of its atoms is too low, by up to about half where that atom is much the lighter. The layer is held still too, so the stretch of a heavy atom's bond to one of its light atoms can be several times too low. The layer's copies are spectators, and whatever the equation names is added to them. Every structure has that same count, which stay whole on the slab but are arranged anew, and its energy is taken against the layer alone, as its own search arranged it, which needn't be the lowest way. What is added can squeeze the spectators into the rest of a small cell, which can cost more than on a wide face at this coverage. Only a metal atom that is added, bare or in a complex, may bond to spectators, and not if one of its ligands is their like. Any other bond to one counts as another species, and so as another step. Whether such a layer would form, or last at a process's temperature, isn't tested here. Each reactant and product is at its lowest found, in a cell of its own with the whole layer. But Si3H8* was sought by landing the free molecule, so a lower form may lie behind a barrier. A path may pass through such a form, and the values still count from the given one.", "the_layer_alone_in_rev-vdW-DF2": {"copies_by_their_bonds": {"C to 1 Ir; C to 1 Si (×2)": 4}}, "search": "The learned potential PET-MAD began 36 scans and 80 guesses with the bonds half made, tried tops in 128 further arrangements of the spectators, and refined the lowest. DFT tried 3 of its lowest paths, and a lower one may exist. Moves between sites, of the spectators too, are taken to be faster than the step.", "known_errors": ["Against 15 barriers of small molecules on Ru, Rh, Ir and NiAl, derived from measurements (three are those of functionals that match molecular beams, one of them RPBE), the mean absolute error was 0.41 eV (46% of the mean size) in rev-vdW-DF2, 0.50 (55%) in r²SCAN+rVV10, 0.35 (39%) in optB88-vdW and 0.16 (18%) in RPBE. On average rev-vdW-DF2 put the 7 from the gas 0.56 eV (77%) too low, the 5 splittings on the surface 0.29 eV (31%) too low and the 3 recombinations 0.28 eV (22%) too high. In rev-vdW-DF2, 29 differences between them of over 0.2 eV (0.87 on average) were 58% off, and 86% had the right sign. So rev-vdW-DF2 missed our pass mark (0.2 eV and 25%, with differences under 50% off and 85% right in sign). RPBE met it. Trends between faces are barely tested. No measured case had a halogen, a precursor or a large ligand, or was on Mo or a silicide.", "That check is of clean faces. Among spectators only two values were checked, water's binding among O on Ru and CO's barrier to burning among O on Rh (with 0.44 of a layer, against the measured 0.5), and the mean absolute error was 0.18 eV (20% of the mean size) in rev-vdW-DF2, 0.33 (37%) in r²SCAN+rVV10, 0.18 (21%) in optB88-vdW and 0.27 (30%) in RPBE. These are too few for a pass.", "A lower arrangement may exist. A fragment that is no step's reactant has seldom had such a start.", "Of 161 random states and tops on covered faces, a search twice as long from another seed found one lower by over 0.1 eV for 29 (18%), by 1.12 eV at most, and only a higher one for 25. It found one for 1 of the 2 that had none.", "In 14 random cases with no spin in the narrower cells, VASP's r²SCAN+rVV10 gave the saddles' heights over their two ends within 0.008 eV of this program's on average (1.0% of their mean size), and 0.04 eV at worst."], "outcome": "The top is a saddle that was converged on DFT's forces, with a negative curvature along its mode. DFT relaxations from its two sides gave the structures before and after it. Those could stop at 0.05 eV/Å, so either may be a shelf and no true minimum. The saddle's mode hardly changes the reacting Si–H distance, so it's mainly another motion, such as a turn, a slide or an approach to the slab.", "top_above_the_reactants_eV": {"covered": {"rev-vdW-DF2": 0.53, "r²SCAN+rVV10": 0.66, "optB88-vdW": 0.48, "RPBE": 0.84, "range": "0.36 eV, 57% of their mean size (0.18 eV without RPBE)"}, "clean": {"rev-vdW-DF2": -0.01, "r²SCAN+rVV10": -0.04, "optB88-vdW": 0.03, "RPBE": -0.02}}, "top_above_the_free_molecule_eV": {"covered": {"rev-vdW-DF2": 0.09, "r²SCAN+rVV10": 0.21, "optB88-vdW": -0.11, "RPBE": 1.18, "range": "1.29 eV, 325% of their mean size (0.32 eV without RPBE)", "signs": "differ"}, "clean": {"rev-vdW-DF2": -0.6, "r²SCAN+rVV10": -0.74, "optB88-vdW": -0.6, "RPBE": 0.4}}, "top_above_the_products_eV": {"covered": {"rev-vdW-DF2": 2.05, "r²SCAN+rVV10": 2.46, "optB88-vdW": 1.67, "RPBE": 1.35, "range": "1.11 eV, 59% of their mean size (0.79 eV without RPBE)"}, "clean": {"rev-vdW-DF2": 2.12, "r²SCAN+rVV10": 2.49, "optB88-vdW": 1.88, "RPBE": 1.79}}, "reaction_energy_eV": {"clean": {"rev-vdW-DF2": -2.12, "r²SCAN+rVV10": -2.53, "optB88-vdW": -1.85, "RPBE": -1.82}}, "rise_of_the_top_from_the_clean_face_eV": {"rev-vdW-DF2": 0.69, "r²SCAN+rVV10": 0.95, "optB88-vdW": 0.48, "RPBE": 0.79, "range": "0.47 eV, 65% of their mean size (0.47 eV without RPBE)", "signs": "agree"}, "rates": {"about": "By transition-state theory, at kT/h over the highest in free energy of the top and the two sides, with no tunnelling, diffusion or count of equivalent paths. Where two fragments meet, a constant is per site, and is to be multiplied by both coverages. The adsorbate's atoms vibrate harmonically on a rigid slab, with imaginary modes and those under 50 cm⁻¹ raised to that, which understates the entropy of what is loosely bound. They leave out the layer's own vibrations and the entropy of its arrangements.", "°C": [200, 300, 400], "forward": {"rev-vdW-DF2_zero_point_change_to_the_top_eV": -0.07, "rev-vdW-DF2_prefactor_over_the_top_at_300_°C_per_s": "1.9e+12", "log10_rate_constant_per_s": {"rev-vdW-DF2": [7.4, 8.3, 8.9], "r²SCAN+rVV10": [5.9, 7.1, 7.9], "optB88-vdW": [7.9, 8.7, 9.2], "RPBE": [4.0, 5.5, 6.5], "range": [3.9, 3.2, 2.7], "range_without_RPBE": [2.0, 1.6, 1.3]}}, "backward": {"rev-vdW-DF2_zero_point_change_to_the_top_eV": -0.05, "rev-vdW-DF2_prefactor_over_the_top_at_300_°C_per_s": "2.2e+15", "log10_rate_constant_per_s": {"rev-vdW-DF2": [-6.1, -2.2, 0.5], "r²SCAN+rVV10": [-10.5, -5.8, -2.6], "optB88-vdW": [-2.0, 1.1, 3.3], "RPBE": [1.4, 3.9, 5.7], "range": [11.9, 9.7, 8.3], "range_without_RPBE": [8.5, 6.9, 5.9]}}, "from_the_gas": {"about": "Of an ideal gas that is trapped at every collision, and then either leaves or takes this step, on 15 sites a nm². It assumes a free way to where the path begins, which may be a ready hole in the layer, so the real chance may be orders of magnitude lower.", "collisions_per_site_and_s_at_10_Pa": [8400.0, 7600.0, 7000.0], "log10_chance_per_collision_if_the_way_in_is_free": {"rev-vdW-DF2": [-5.6, -5.3, -5.1], "r²SCAN+rVV10": [-6.8, -6.4, -6.0], "optB88-vdW": [-3.4, -3.5, -3.6], "RPBE": [-17.2, -14.9, -13.3], "range": [13.8, 11.4, 9.7], "range_without_RPBE": [3.4, 2.9, 2.4]}}}, "in_rev-vdW-DF2": {"apart": {"Si3H8*": "it lies clear of the slab", "H*": "H to 1 Ir", "SiH3SiH2SiH2*": "Si to 2 Ir (×2); Si to 1 Ir and 1 Si; H to 1 Si; H to 1 Ir"}, "along_the_path": {"before": {"eV_against_the_top_on_the_structures_mesh": -0.06, "parting_Si8–H9_Å": 1.49, "bonded": "no bond to the slab"}, "top": {"eV_against_the_top_on_the_structures_mesh": 0.0, "parting_Si8–H9_Å": 1.55, "bonded": "no bond to the slab"}, "after": {"eV_against_the_top_on_the_structures_mesh": -0.87, "parting_Si8–H9_Å": 2.35, "bonded": "Si to 1 Ir; H to 2 Ir"}}, "at_the_top": {"bonds_to_the_slab_Å": "none, and the nearest contact is 2.13 Å", "own_bonds_Å": {"Si1–H2": 1.49, "Si1–H3": 1.49, "Si1–H4": 1.5, "Si1–Si5": 2.35, "Si5–H6": 1.53, "Si5–H7": 1.5, "Si5–Si8": 2.34, "Si8–H9": 1.55, "Si8–H10": 1.5, "Si8–H11": 1.5}, "bader_charge_e": -0.01, "bader_charges_e": {"Si1": 1.97, "Si5": 1.15, "Si8": 1.89}, "work_function_eV": {"the_layer_alone": 4.29, "with_it": 4.15}, "wavenumbers_cm-1": "28 38 42 58 78 99 120 132 226 327 372 419 440 454 536 565 665 679 792 836 845 862 903 917 918 1597 1855 2122 2127 2141 2149 2153 2160", "to_the_nearest_spectators_Å": ["Si5–H(l) 3.05", "Si8–H(l) 3.18", "Si8–H(l) 3.28"], "structure_Å": "Si1 0.00 0.00 4.86; H2 -0.27 -1.43 4.51; H3 -0.64 0.31 6.17; H4 1.48 0.20 4.97; Si5 -0.88 1.37 3.17; H6 -0.12 0.99 1.90; H7 -0.57 2.82 3.42; Si8 -3.16 1.08 2.75; H9 -3.48 1.45 1.27; H10 -3.56 -0.34 2.97; H11 -3.97 1.94 3.68; H(l) 1.73 2.67 2.27; H(l) -1.76 -1.71 2.16; H(l) -4.27 4.17 2.56"}}, "notes": ["Si3H8* is bound differently on the clean face (H to 1 Ir), so the two faces' values are of unlike states.", "The clean face's top is no saddle.", "Where a top lies below the reactants or the products, the barrier is only the rise to the higher of those.", "In RPBE the reactant lies above the free molecule at this structure, so barriers and rates from that state mean little there."], "doubts": ["The barrier to getting through the layer from the gas has no estimate here, and may be what limits this step.", "Some of these results are doubtful; see the notes after them."], "notes_on_the_results": {"doubts": ["On PET-MAD 10 of 56 starts of Si3H8* broke up, so it may split where it reaches the slab, as most of those starts put it in a ready hole in the layer. Its state is only the lowest that stayed whole.", "In rev-vdW-DF2 3 of 5 starts of Si3H8* on the clean face didn't stay as they were. The lowest of those became SiH3SiH2SiH2* + H*, 0.68 eV below the given state, which may be short-lived.", "On PET-MAD 49 of 112 starts of Si3H8* on the clean face broke up, so it may split as it lands. Its state is only the lowest that stayed whole.", "In rev-vdW-DF2 1 of 5 starts of SiH3SiH2SiH2* didn't stay as they were. The lowest of those became SiH2SiH2SiH2* + H*, 1.10 eV below the given state, which may be short-lived.", "In rev-vdW-DF2 1 of 4 starts of SiH3SiH2SiH2* on the clean face didn't stay as they were. The lowest of those became SiH2SiH2* + SiH3*, 0.82 eV below the given state, which may be short-lived.", "On a rigid slab the saddle has no imaginary mode, so its lowest one is left out of the rates."]}, "run_times": ["a search for a fragment's layers with the learned potential PET-MAD (208 atoms): 10,047 s on 16 vCPUs (AMD EPYC).", "anneals by molecular dynamics, and relaxations with a learned potential, and not DFT (128 atoms): 137 s on one shared H100.", "relaxations with a learned potential, and not DFT (128 atoms): 2 s on one shared H100.", "rev-vdW-DF2 relaxation of a slab in our DFT code, 5 runs (128 atoms): 119 to 306 s each on 16 vCPUs (AMD EPYC, Intel Xeon).", "rev-vdW-DF2 single point on a slab in our DFT code, with a search for lower electronic states, 4 runs (128 to 139 atoms): 56 to 772 s each on 16 vCPUs (AMD EPYC, Intel Xeon).", "a search for a fragment's poses with the learned potential PET-MAD (107 atoms): 722 s on 16 vCPUs (AMD EPYC).", "a search for a step's saddles with the learned potential PET-MAD, 2 runs (107 to 139 atoms): 2,216 to 6,442 s each on 16 vCPUs (AMD EPYC, Intel Xeon).", "a search for a fragment's poses among spectators with the learned potential PET-MAD (139 atoms): 724 s on 16 vCPUs (AMD EPYC).", "rev-vdW-DF2 search for a saddle and its ends in our DFT code, with the learned potential PET-MAD choosing the steps (139 atoms): 2,097 s on 16 vCPUs (Intel Xeon).", "r²SCAN+rVV10 single point on a slab in our DFT code, with a search for lower electronic states, 2 runs (128 to 139 atoms): 270 to 415 s each on 16 vCPUs (Intel Xeon).", "optB88-vdW single point on a slab in our DFT code, with a search for lower electronic states, 2 runs (128 to 139 atoms): 45 to 77 s each on 16 vCPUs (AMD EPYC, Intel Xeon).", "RPBE single point on a slab in our DFT code, with a search for lower electronic states, 2 runs (128 to 139 atoms): 33 to 44 s each on 16 vCPUs (AMD EPYC, Intel Xeon).", "rev-vdW-DF2 force constants of an adsorbate by finite differences in our DFT code, 2 runs (139 atoms): 1,314 to 1,459 s each on 16 vCPUs (Intel Xeon)."]}